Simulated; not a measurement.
{"property": "XPS core-level shifts at a defect", "host": "silicon", "formula": "Si", "space_group": "Fd-3m", "defect": "Bi on a site of Si next to S on a site of Si", "symbol": "Bi_Si–S_Si(+1)", "charge": 1, "series": ["Core-level shifts of Bi in silicon", "Core-level shifts of S in silicon", "Core-level shifts of the host's atoms around a guest on a site of Si next to S on a site of Si in silicon"], "method": "Every value is calculated by DFT, and not measured, in the plane-wave PAW program VASP 6.6.1. The cell has 216 sites, on a lattice from r²SCAN in our DFT code, with one mean-value k-point, a cutoff of 320 eV and the PAW files Bi_d, S_GW and Si_GW. The start is the lowest state of this charge in an earlier search of many sites, shapes and spins, in r²SCAN and HSE06. Its relaxation is in the meta-GGA r²SCAN, as a closed shell. That state's bonds, charges and core levels are used to choose at most three atoms, within 5.5 Å of the defect. On that structure, r²SCAN, the screened hybrid HSE06 and the GGA PBEsol give each one's binding energy as the difference of two total energies (ΔSCF), without and with a whole core hole. Its electron leaves the cell, the valence electrons relax, and the atoms and the other core electrons are held. The hole has no spin, and there is no spin–orbit coupling. Such an energy holds a constant of the PAW file, so only its shift is given, from a reference in the same supercell. Our own code aligns each cell with the perfect one by its far atoms' core levels, and takes out the potential of a charged defect's images, as Kumagai and Oba's point charges (Phys. Rev. B 89, 195205) in the crystal's calculated static permittivity. The warm-ups start from neutral atoms' density, which in a charged cell draws a harmless warning from VASP's mixer (BRMIX).", "definitions": "A positive shift is to a higher binding energy. It's that between two peaks of one sample, with one Fermi level, in the limit of few defects. A defect that moves the Fermi level also moves all the peaks together, which isn't counted. A charged defect's own potential is counted, with no screening by free carriers or by a nearby defect of the other sign. The initial-state part is from the Kohn–Sham core level in the ground state, and the screening part is the rest, which is negative where the electrons screen the hole better than at the reference. The final state is the one that an SCF with a closed shell reached, and there are no satellites, widths or intensities. Few atoms lie beside a dilute defect, so a shift doesn't show that its peak could be seen. A small v is a vacancy.", "lab_check": "This method missed its lab check, whose mark was a mean miss of 25%. On 36 shifts of a host's atom with one or two known bonds changed, r²SCAN's mean miss was 0.63 eV, or 56% of the measured shifts' mean size (59% in HSE06 and 52% in PBEsol). Of the 34 that were measured at 0.3 eV or more, it gave 33 the right sign and 1 almost no shift, but it gave the smaller shift of Si–H in silicon the wrong sign. All are lines of O, C, Si, Ge or As, so no metal's line was checked, and none was measured at a lone defect in a bulk crystal. They are of the same bond at a surface, at an interface or in a film, where its strain, screening and charge differ. Our shift was too large in 13 of the 14 where our defect was charged (mostly O–H), and too small in 15 of the 22 where it was neutral. On 6 shifts between two forms of a guest, mostly in heavily doped or implanted samples, r²SCAN's mean miss was 2.55 eV (89%), with every sign right. Most of that miss is from two shifts in SiO₂ between forms of opposite charge, which it made about 2.5 times too large.", "known_error": "In our tests in r²SCAN, a cell about twice as large moved 35 shifts at 16 charged defects by a mean 0.02 eV (1.5% of their mean size) and at most 0.08, and 12 shifts at 6 neutral ones by a mean 0.04 eV (6%) and at most 0.15, at a deep defect in silicon. A cutoff of 600 eV with harder PAW files for the light elements moved 20 shifts by a mean 0.01 eV (0.7%). Like atoms' core levels in the perfect cells differ by up to 0.04 eV, and mostly by under 0.01, so a shift of under 0.1 eV means little. Searching 61 defects again, with three times the random moves, found a lower state at 7 of their 183 stable charges (4%).", "notes": ["With one k-point, atoms that should be alike beside a deep defect in silicon can differ in their places and shifts, and the most shifted of them is the one given. ", "Bi's PAW file holds its 5s and 5p shells frozen. It wasn't tested, but in our tests on gas molecules such files made W's and Pt's 4f shifts 31 and 4% larger than all-electron ΔSCF's in PySCF.", "In our tests on a few gas molecules, the frozen core of this PAW file for S made S 2p shifts about 6% larger than all-electron ΔSCF's in PySCF.", "In our tests on a few gas molecules, the frozen core of this PAW file for Si made Si 2p shifts about 10% larger than all-electron ΔSCF's in PySCF with bonds to F or Cl, and about 20% with bonds to O."], "lines": [{"line": "Bi 4f", "atom": "Bi1", "which": "the defect's own Bi", "neighbours_in_r²SCAN": "3 Si at 2.63 Å and 1 S at 3.16 Å", "against": "the line of Bi_Si(+1) in the same crystal", "shift_eV": {"r²SCAN": -0.77, "HSE06": -0.77, "PBEsol": -0.67}, "agreement_between_methods": "The three methods agree on the sign. They span 0.10 eV, or 14% of their mean size.", "parts_in_r²SCAN_eV": {"initial_state": -0.77, "screening": 0.0}, "alignment_and_images_included_in_r²SCAN_eV": -0.01, "reference_sites_in_r²SCAN": [{"neighbours": "4 Si at 2.62 Å"}]}, {"line": "S 2p", "atom": "S2", "which": "the defect's own S", "neighbours_in_r²SCAN": "3 Si at 2.30 Å", "against": "the line of S_Si(0) in the same crystal", "note": "With the hole in the reference the far atoms feel only part of the charge that they do of a hole in the perfect crystal (66% in r²SCAN, 72% in HSE06 and 73% in PBEsol). So some charge may have fallen towards that hole, or another final state may lie close by, and this shift is less sure.", "shift_eV": {"r²SCAN": 0.16, "HSE06": 0.21, "PBEsol": 0.14}, "agreement_between_methods": "The three methods agree on the sign. They span 0.07 eV, or 41% of their mean size.", "parts_in_r²SCAN_eV": {"initial_state": -0.1, "screening": 0.26}, "alignment_and_images_included_in_r²SCAN_eV": 0.24, "reference_sites_in_r²SCAN": [{"neighbours": "4 Si at 2.39 to 2.49 Å"}]}, {"line": "Si 2p", "atom": "Si3", "which": "the Si whose bonds the defect changes most, or one of several such, which is on or near a site of its own, 2.3 Å from the nearest part of the defect", "neighbours_in_r²SCAN": "1 S at 2.30 Å and 3 Si at 2.34 to 2.37 Å", "against": "the line of Si in the perfect crystal", "shift_eV": {"r²SCAN": 1.14, "HSE06": 1.22, "PBEsol": 1.02}, "agreement_between_methods": "The three methods agree on the sign. They span 0.20 eV, or 18% of their mean size.", "parts_in_r²SCAN_eV": {"initial_state": 1.18, "screening": -0.04}, "alignment_and_images_included_in_r²SCAN_eV": 0.25, "reference_sites_in_r²SCAN": [{"neighbours": "4 Si at 2.36 Å"}]}], "structure_in_r²SCAN": {"shape": "One Bi lies on a 4-fold site of Si, with 3 Si at 2.63 Å and 1 S at 3.16 Å. One S lies between the sites, with 3 Si at 2.30 Å. A 4-fold site of Si is empty, 2.11 Å from the Bi and 1.05 Å from the S. Those two atoms are 3.16 Å apart.", "largest_force_eV_per_Å": 0.02, "triplet_above_the_closed_shell_at_this_structure_and_k_point_eV": 0.96, "nearest_and_most_shifted_atoms": {"columns": "atom, x, y and z (Å from the defect's middle), and initial-state shift (eV; Bi 4f, S 2p and Si 2p) from its own site in the perfect crystal, or for one of the defect's own atoms from its reference", "rows": ["Bi1 1.012 -1.020 -1.012 -0.77", "S2 -0.808 0.814 0.807 -0.10", "Si3 1.142 1.674 1.669 +1.18", "Si4 -1.670 1.675 -1.142 +1.18", "Si5 -1.668 -1.139 1.668 +1.17", "Si6 2.647 -2.645 0.246 +0.22", "Si7 -0.246 -2.645 -2.646 +0.22", "Si8 2.643 0.249 -2.642 +0.23", "Si9 -3.008 3.009 0.232 +0.26", "Si10 -0.232 3.009 3.008 +0.26", "Si11 -3.009 0.230 3.010 +0.26", "Si12 -1.579 4.319 1.580 +0.26", "Si13 -4.319 1.580 1.581 +0.26", "Si14 -1.580 1.580 4.319 +0.26", "Si15 -0.165 -2.492 2.901 +0.45", "Si16 -2.901 -2.492 0.165 +0.45", "Si17 2.496 0.168 2.900 +0.45", "Si18 -2.900 0.168 -2.496 +0.45", "Si19 2.497 2.906 0.166 +0.44"]}, "references": {"Bi_Si(+1)": "One Bi lies on a 4-fold site of Si, with 4 Si at 2.62 Å.", "S_Si(0)": "One S lies on a 4-fold site of Si, with 4 Si at 2.39 to 2.49 Å."}, "primitive_cell_Å": ["0.0000 2.7221 -2.7221", "-2.7221 -2.7221 0.0000", "0.0000 2.7221 2.7221"], "supercell_matrix": [[-3, -6, -3], [-3, 0, 3], [-3, 0, -3]], "nearest_image_Å": 16.3}, "run_times": ["r²SCAN relaxation in VASP, with core levels and a triplet's single point, 3 runs (216 atoms): 613 to 803 s each on 16 vCPUs (AMD EPYC).", "r²SCAN relaxation of the perfect cell in VASP, with core levels and Bader charges (216 atoms): 466 s on 16 vCPUs (AMD EPYC).", "r²SCAN single point in VASP, and its Bader charges in critic2 (216 atoms): 447 s on 16 vCPUs (Intel Xeon).", "r²SCAN single points without a core hole and with each, in VASP, from a semilocal warm-up, 4 runs (216 atoms): 469 to 1,387 s each on 16 vCPUs (AMD EPYC, Intel Xeon).", "HSE06 single point without a core hole, in VASP, from a semilocal warm-up, 4 runs (216 atoms): 1,029 to 1,528 s each on 16 vCPUs (AMD EPYC).", "HSE06 single point with a core hole, in VASP, from a semilocal warm-up, 6 runs (216 atoms): 796 to 1,337 s each on 16 vCPUs (AMD EPYC).", "PBEsol single points without a core hole and with each, in VASP, from a semilocal warm-up, 4 runs (216 atoms): 215 to 707 s each on 16 vCPUs (AMD EPYC, Intel Xeon).", "PBEsol single point without a core hole, in VASP, from a semilocal warm-up (216 atoms): 156 s on 16 vCPUs (AMD EPYC)."]}